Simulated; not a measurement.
{"formula": "Rb2KNiF6", "space_group": "I4/mmm", "property": "relaxed structure and formation energy", "method": {"name": "r²SCAN+U (U = 2.4 eV on Ni)", "program": "dft", "known_error": "On oxides and halides with a U in our tests, it missed measured formation enthalpies by 0.03 eV per atom and volumes by 1% on average. Its competing phases and elements may have used one too. Put on one zero, their energies agreed within 0.13 meV per atom in nine of ten, but about one magnetic run in fifty ended in another state."}, "notes": ["A learned potential took the relaxation's first steps, and DFT finished it. No distortion of lower symmetry was looked for, except any that an order of spins or orbitals brings, so the crystal may be unstable against one.", "The hull is built from a list of measured and predicted phases of these elements, in the same method. Most of those were relaxed by a learned potential and then loosely by DFT, which in a few left the potential's cell as it was.", "The energies of the metals with a U, and of O₂, F₂ and Cl₂, each have a shift that is fitted to measured formation enthalpies.", "In our tests on fluorides of Cr and Co, the method favoured the metal's higher valence by about 0.2 eV per metal atom, which bears on the energy above the hull.", "A label such as F1 counts that element's sites, in the structure's order.", "The formation energy is relative to bcc Rb, bcc K, Ni's fitted energy and F₂'s fitted energy.", "In our tests on five chlorides and bromides, the gap in r²SCAN with a U was up to 1.5 eV too narrow. We have tested no fluoride, whose gap may be several eV too narrow.", "r²SCAN+U can choose the wrong magnetic order, or give one to a crystal that really has none.", "With a U, an order of the d orbitals can distort a crystal far more than it really does."], "caution": "Some of these results are doubtful; see the notes after them.", "values": {"formation_energy_eV_per_atom": -2.648, "energy_above_hull_meV_per_atom": 0, "band_gap_eV": 1.15, "gap_is_direct": false, "least_direct_gap_eV": 1.27, "density_g_per_cm3": 3.83, "volume_Å3_per_atom": 16.59, "magnetic_order": "ferromagnetic", "kind_of_order_is_decided_in_this_method": false, "net_moment_μB_per_formula_unit": 1.0, "dimensions_of_bonding": 3, "is_polar": false, "nearest_neighbours_Å": {"Ni–F": 1.78, "K–F": 2.49, "Rb–F": 3.08}, "neighbours": {"Rb": "12 F (8 at 3.08 and 4 at 3.14 Å) [distorted RbF₁₂ cuboctahedron]", "K": "6 F at 2.49 Å [KF₆ octahedron]", "Ni": "6 F (2 at 1.78 and 4 at 1.92 Å) [NiF₆ octahedron]", "F1": "1 Ni at 1.78 Å, 1 K at 2.49 Å and 4 Rb at 3.14 Å", "F2": "1 Ni at 1.92 Å, 1 K at 2.49 Å and 4 Rb at 3.08 Å"}, "shortest_distances_of_other_pairs_Å": {"Rb–K": 3.78, "Rb–Ni": 3.78}, "lowest_mixture_of_other_formulas": [{"formula": "Rb2NiF5", "space_group": "P4/mmm", "share_of_atoms": 0.8, "formation_energy_eV_per_atom": -2.568, "structure_is_by_analogy": true}, {"formula": "KF", "space_group": "Fm-3m", "share_of_atoms": 0.2, "formation_energy_eV_per_atom": -2.939, "structure_is_from": "the Materials Project"}], "energy_above_that_mixture_meV_per_atom": -6}, "structure": {"cell": {"a": 6.234, "c": 8.538}, "sites": [["Rb", "4d", 0, 0.5, 0.25], ["K", "2a", 0, 0, 0], ["Ni", "2b", 0, 0, 0.5], ["F", "4e", 0, 0, 0.2912], ["F", "8h", 0.2823, 0.2823, 0]], "relaxed_in": "r²SCAN+U (U = 2.4 eV on Ni)", "before_relaxation": {"source": "a calculated one from the Materials Project", "space_group": "Fm-3m", "cell": {"a": 8.898}, "sites": [["Rb", "8c", 0.25, 0.25, 0.25], ["K", "4a", 0, 0, 0], ["Ni", "4b", 0.5, 0.5, 0.5], ["F", "24e", 0.2841, 0, 0]]}}, "notes_on_the_results": {"notes": ["The lowest orders that were compared lie within 1 meV per magnetic atom of each other, so in this method the crystal would order only below about 10 K, if at all, unless other pairs of spins couple more strongly.", "The crystal's relaxation began in space group Fm-3m with 10 atoms in the primitive cell, and didn't keep that symmetry.", "Another structure of this formula, one from OQMD in space group I4/m, lies 1 meV per atom below the crystal, which counts as a tie, and has nearly the same volume.", "The magnetic order is undecided, since the lowest states are too close to rank with confidence.", "Occupations of the d shells' natural orbitals, out of 1 for each spin, with U = 2.4 eV on Ni: Ni, majority 1.00 × 4, 0.44 and minority 1.00 × 3, 0.31, 0.21.", "The electrons with a U may settle in several states, and this is the lowest that a search found in this cell. The orbitals with a U have less symmetry than the starting structure, and the atoms were free to follow.", "The band gap is indirect, from the zone-boundary point k = (0.5, 0, 0.5) to the zone-boundary point k = (0, 0, 1). Both edges of the gap belong to the majority spin. The least direct gap within one spin lies at a point near k = (0.6, 0, 0). Here k is in the reciprocal axes of the conventional cell."]}, "run_times": {"relaxation_and_ground_state": ["r²SCAN+U single point, 4 runs (10 atoms, spin-polarised): from 11 s to 21 s (both of those: 4×4×4 k-mesh) on 4 vCPUs (AMD EPYC), summing to 65 s.", "r²SCAN+U search for the lowest filling of the orbitals, 4 runs (10 atoms, 16 k-points, spin-polarised, light settings): 15 s to 2.6 min each on 4 vCPUs (AMD EPYC), summing to 4.8 min.", "r²SCAN+U single point, 15 runs: from 6 s (10 atoms, 75 k-points, light settings) to 52 s (10 atoms, 6×6×6 k-mesh, spin-polarised) on 4 vCPUs (AMD EPYC), summing to 4.6 min.", "r²SCAN+U single point (20 atoms, 108 k-points, spin-polarised): 25 s on 16 vCPUs (AMD EPYC).", "r²SCAN+U relaxation (10 atoms, 5×5×5 k-mesh, spin-polarised, 7 steps): 20 s on 16 vCPUs (Intel Xeon).", "r²SCAN+U relaxation (10 atoms, 75 k-points, spin-polarised, 8 steps): 26 s on 4 vCPUs (AMD EPYC).", "r²SCAN+U single point with band energies (10 atoms, 6×6×6 k-mesh, bands at 59 k-points, spin-polarised): 12 s on 16 vCPUs (AMD EPYC).", "r²SCAN+U single point with band energies, 2 runs (10 atoms, 6×6×6 k-mesh, spin-polarised): 19 s (bands at 23 k-points) and 24 s (bands at 11 k-points) on 4 vCPUs (AMD EPYC).", "Together these used 62 vCPU-minutes."]}}